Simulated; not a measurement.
{"formula": "CaZn2N2", "space_group": "P-3m1", "property": "elastic stiffness", "method": {"name": "r²SCAN, from the stresses under strains of about 1% with the atoms relaxed, at 0 K", "program": "dft", "known_error": "In our tests of r²SCAN on semiconductors and insulators without moments, the bulk modulus was typically 6% from the measured one (167 crystals), and the shear modulus 4%, mostly too high (57)."}, "notes": ["The constants are the independent ones, in Voigt's notation, with x along a and y in the plane of a and b.", "The first three moduli are a polycrystal's, as Hill's means of Reuss's and Voigt's bounds, and they give the sound speeds and the Debye temperature. The hydrostatic bulk modulus is a single crystal's, in the limit of zero pressure. The minimum conductivity is Cahill's estimate of what vibrations alone would carry in the same solid fully disordered, at high temperature, and isn't the crystal's.", "An elastically stable crystal can still have unstable vibrations.", "The remaining notes are on the crystal's structure and ground state.", "The gap in r²SCAN is typically 20 to 30% too narrow, by our tests."], "values": {"bulk_modulus_GPa": 135, "shear_modulus_GPa": 90.2, "young_modulus_GPa": 221, "poisson_ratio": 0.23, "elastically_stable": true, "elastic_constants_GPa": {"C11": 267, "C12": 70.5, "C13": 79.9, "C33": 224, "C44": 91.5, "C14": -14.8}, "density_g_per_cm3": 5.39, "hydrostatic_bulk_modulus_GPa": 135, "bulk_modulus_bounds_GPa": [135, 135], "shear_modulus_bounds_GPa": [88.9, 91.4], "universal_anisotropy_index": 0.14, "bulk_over_shear_modulus": 1.5, "young_moduli_along_x_y_z_GPa": [228, 228, 186], "linear_compressibilities_along_x_y_z_per_TPa": [2.29, 2.29, 2.82], "longitudinal_sound_speed_km_per_s": 6.88, "transverse_sound_speed_km_per_s": 4.09, "mean_sound_speed_km_per_s": 4.53, "debye_temperature_K": 585, "minimum_lattice_thermal_conductivity_W_per_m_K": 1.6}, "structure": {"cell": {"a": 3.44, "c": 5.977}, "sites": [["Ca", "1a", 0, 0, 0], ["Zn", "2d", "1/3", "2/3", 0.3617], ["N", "2d", "1/3", "2/3", 0.7387]], "relaxed_in": "r²SCAN", "starting_structure": "a calculated one from the Materials Project"}, "ground_state": {"method": "r²SCAN", "program": "dft", "energy_above_hull_meV_per_atom": 0, "magnetic_order": "none"}, "run_times": {"this_property": ["r²SCAN relaxation in a fixed cell for the elastic constants, 4 runs (5 atoms, 375 k-points): from 5 s to 15 s (both of those: 3 steps) on 4 vCPUs, summing to 36 s."]}}